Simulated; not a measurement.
{"material": "amorphous SiO₂/largely crystalline HfO₂ with an oxide layer of 75% Zr and 25% Nb", "family": "dipole layers between amorphous silica and largely crystalline hafnia", "design": {"dopant": "Nb", "codopant": "Zr", "share": 75}, "added_cations_1e14_per_cm2": {"Nb": 1.81, "Zr": 5.44}, "method": "Learned potentials made this structure. NEP89 quenched the two films, and PET-MAD relaxed them, and then, with every mass set to 25 u, melted the middle of the stack at 5000 K, held it at 3200 K for 4.5 ps, cooled it to 1400 K in 9 ps and then to 100 K, and relaxed it. r²SCAN at 500 eV (PAW, Γ point, dipole correction) then relaxed it for up to 12 steps, towards 0.12 eV/Å. Atoms tagged 0 stayed where the potentials put them, and those tagged 2 moved as one body. The undoped stacks' and crystalline oxides' values were calculated beforehand in the DFT code, with the same PAW files. A threshold shift is the vacuum step of a blank, which is the same stack with a layer of HfO₂, less this stack's.", "check_against_measurements": "This method missed its check: for six elements, differences between mean shifts were 0.32 V off, where 0.25 was allowed and predicting no change gives 0.44. That supports a large change's direction, and not its size. The other quantities are unchecked. No measured shift was compared for Nb. No measured shift was compared for Zr.", "limits": "There is no silicon channel, gate metal or fixed charge, and the layer was put at the interface by hand. The potentials have no explicit long-range electrostatics. PET-MAD's energies favour large dipoles more than r²SCAN's do, so it probably exaggerates differences between layers. The slab's free faces can set its gap. The melt's height is fixed by an assumed volume for each oxide, which the added thickness mostly repeats.", "note": "This is one small glass. Its step scatters from glass to glass by 0.6 to 1.2 V, depending on the layer, so only the mean of many is a prediction. A state's shares are as the DFT code divides it among the atoms, and another division would give other shares.", "zero_of_the_shifts": "The blank only adds HfO₂ to HfO₂, which should shift nothing, yet its vacuum step lies 0.26 ± 0.05 V from that of the stack with no layer, for an unknown cause. So the zero of these shifts is unsure by about that much, and those from the blank were mostly more negative than the measured ones. This layer's mean shift is negative from the blank and positive from the stack with no layer, so the calculation doesn't show which way it moves a threshold.", "threshold_shift_of_all_cells_V": {"mean": -0.087, "standard_error": 0.065, "cells": 128, "mean_from_the_stack_with_no_layer": 0.178}, "r2SCAN": {"vacuum_step_hafnia_less_silica_eV": -1.194, "slab_gap_eV": 3.684, "highest_filled_state_shares": {"O": 0.95, "Si": 0.0, "Hf": 0.04, "Zr": 0.0, "Nb": 0.0}, "lowest_empty_state_shares": {"O": 0.35, "Si": 0.0, "Hf": 0.12, "Zr": 0.01, "Nb": 0.52}, "threshold_shift_V": -0.414, "largest_force_left_eV_per_angstrom": 0.101, "dopants": {"Nb": {"effective_coordination_number": 5.08, "oxygen_bond_angstrom": 1.947, "share_of_its_oxygens_on_Si": 0.18, "share_of_its_oxygens_on_Hf": 0.55}, "Zr": {"effective_coordination_number": 5.3, "oxygen_bond_angstrom": 2.097, "share_of_its_oxygens_on_Si": 0.46, "share_of_its_oxygens_on_Hf": 0.54}}, "Si_O_Si_bridges": 38, "oxygens_on_one_Si": 20, "O_O_bonds": 0}, "structure_from_the_learned_potentials": {"cell_angstrom": [10.5, 10.5, 29.0], "elements": "O O O Si O Si O Si O O O Si Si O Si O Si O O Si O O O Si Si O O O Si Si O Si O Si O Si O Si O Si O O Si O Si O O O O Si O O O O O O O O O O Si O Si O Si O O O O O Si O Hf Hf O Hf O O O O O O Hf O Hf Hf O Hf O Hf O O O O O Hf Hf Hf O O Hf O Hf O O O O Hf Hf O O O Hf O O O Hf O O Hf O O O Hf O O O O O O Hf O Hf O O O Hf O O Hf O O Hf O O O O Zr O O O O O O O O O Zr O O O Zr Nb Zr Nb O Zr O Zr", "tags": "1110100110100011111010010000001110010101011001001011010100111100100011102221121221221211112211121112121211212121221211222122212121112122121212211111111111111111111111111", "positions_angstrom": [[2.874, 5.691, 9.856], [4.725, 9.672, 14.303], [4.848, 0.51, 9.786], [3.048, 6.274, 8.35], [5.416, 1.772, 14.124], [3.704, 4.766, 5.884], [3.866, 1.414, 7.395], [3.691, 0.216, 10.871], [1.554, 9.704, 12.318], [5.513, 8.206, 5.27], [4.322, 5.847, 18.22], [8.765, 9.824, 6.202], [5.03, 0.634, 8.212], [2.208, 0.648, 5.446], [0.674, 10.056, 15.486], [4.312, 9.328, 11.628], [5.67, 7.31, 8.911], [9.844, 8.106, 11.971], [8.563, 1.536, 9.682], [8.962, 6.721, 6.394], [2.844, 4.512, 12.228], [8.94, 5.704, 7.673], [10.147, 10.12, 5.358], [1.042, 5.668, 16.506], [7.987, 1.631, 8.189], [7.657, 6.452, 5.423], [0.04, 3.918, 8.83], [5.44, 9.821, 7.32], [5.764, 9.775, 5.713], [8.961, 4.293, 8.47], [3.614, 1.413, 11.952], [8.031, 0.522, 12.536], [0.757, 1.449, 8.888], [3.611, 1.467, 5.794], [2.461, 5.691, 5.281], [5.931, 8.857, 11.419], [8.666, 0.412, 7.392], [8.788, 2.641, 10.827], [1.766, 6.825, 7.528], [1.128, 10.378, 9.004], [6.324, 6.992, 7.467], [8.241, 4.095, 10.054], [3.285, 4.335, 10.649], [6.371, 1.542, 8.262], [6.106, 6.777, 5.862], [9.532, 0.189, 12.043], [8.414, 3.063, 7.54], [5.112, 5.533, 5.458], [2.529, 10.324, 9.81], [1.471, 6.856, 5.919], [6.16, 8.564, 9.826], [0.134, 9.563, 9.974], [4.819, 0.511, 5.118], [2.357, 5.949, 15.628], [8.879, 8.308, 6.798], [4.812, 3.848, 10.947], [3.632, 4.993, 7.505], [3.628, 3.132, 5.472], [3.909, 6.958, 13.804], [10.384, 2.781, 11.088], [0.083, 9.507, 11.62], [6.18, 7.464, 12.271], [1.202, 9.896, 5.864], [1.726, 8.403, 5.385], [5.225, 0.481, 15.09], [1.096, 9.805, 7.469], [4.09, 7.516, 8.548], [7.354, 10.024, 5.386], [7.882, 2.159, 12.085], [2.344, 3.179, 10.008], [0.808, 2.818, 9.726], [10.402, 6.494, 5.652], [3.954, 9.392, 23.448], [9.211, 9.387, 23.46], [5.101, 0.639, 23.882], [2.65, 9.404, 19.722], [1.568, 4.153, 20.124], [0.175, 2.387, 22.064], [9.189, 0.236, 19.612], [5.427, 5.891, 22.063], [5.097, 4.141, 23.877], [6.017, 9.438, 18.512], [3.95, 5.888, 23.448], [7.957, 2.387, 21.877], [5.424, 0.848, 18.003], [1.292, 0.639, 22.346], [4.055, 2.848, 17.902], [8.265, 6.451, 16.595], [4.13, 0.954, 16.276], [8.252, 5.923, 19.816], [0.178, 9.388, 22.065], [7.952, 5.89, 21.876], [3.948, 0.625, 19.401], [6.784, 4.114, 20.197], [1.478, 0.716, 20.249], [1.287, 7.637, 22.342], [5.445, 4.214, 18.655], [2.94, 2.419, 19.74], [10.24, 6.474, 15.855], [2.661, 0.643, 23.821], [4.404, 3.022, 12.984], [10.354, 7.633, 23.875], [2.787, 6.01, 19.643], [5.097, 7.639, 23.879], [6.629, 2.456, 18.227], [1.473, 7.276, 13.271], [7.915, 0.639, 23.839], [8.282, 9.581, 15.626], [3.952, 2.388, 23.45], [6.781, 0.71, 20.214], [2.7, 5.885, 21.859], [7.958, 7.725, 14.742], [1.288, 4.137, 22.343], [2.706, 9.4, 21.86], [2.026, 9.2, 15.286], [5.432, 9.392, 22.068], [8.053, 2.311, 19.754], [0.891, 4.025, 16.512], [2.657, 4.14, 23.816], [9.209, 2.384, 23.46], [0.172, 5.886, 22.06], [6.622, 7.504, 20.17], [7.912, 7.639, 23.833], [6.542, 4.139, 22.359], [10.354, 4.136, 23.878], [9.978, 10.274, 16.698], [2.704, 2.386, 21.859], [9.5, 2.333, 18.279], [2.658, 7.641, 23.811], [6.827, 5.924, 18.197], [7.857, 9.202, 19.719], [1.592, 9.686, 18.136], [9.206, 5.885, 23.459], [9.295, 4.098, 20.156], [7.911, 4.138, 23.833], [7.961, 9.396, 21.878], [0.25, 0.619, 18.469], [10.358, 0.636, 23.88], [4.069, 4.146, 20.094], [6.546, 0.64, 22.363], [5.444, 7.556, 16.343], [5.431, 2.389, 22.069], [6.542, 7.64, 22.36], [1.687, 7.629, 20.273], [6.447, 0.161, 16.193], [10.071, 9.263, 14.554], [7.977, 8.314, 17.366], [9.762, 6.944, 13.527], [9.263, 5.405, 18.018], [0.44, 5.119, 13.657], [9.143, 7.68, 19.851], [3.146, 3.456, 14.561], [6.033, 6.036, 9.822], [6.944, 5.463, 15.517], [6.898, 10.088, 11.815], [7.87, 0.315, 14.106], [1.41, 5.875, 18.107], [2.958, 8.815, 13.578], [8.326, 5.824, 12.575], [3.956, 7.945, 19.218], [1.576, 2.257, 18.206], [5.91, 6.701, 14.367], [5.562, 7.537, 18.165], [0.13, 3.983, 18.622], [2.192, 5.605, 13.745], [5.629, 4.857, 13.202], [6.698, 5.362, 11.556], [1.261, 1.11, 15.509], [2.506, 2.472, 16.21]]}, "structure_after_r2SCAN": {"cell_angstrom": [10.5, 10.5, 29.0], "elements": "O O O Si O Si O Si O O O Si Si O Si O Si O O Si O O O Si Si O O O Si Si O Si O Si O Si O Si O Si O O Si O Si O O O O Si O O O O O O O O O O Si O Si O Si O O O O O Si O Hf Hf O Hf O O O O O O Hf O Hf Hf O Hf O Hf O O O O O Hf Hf Hf O O Hf O Hf O O O O Hf Hf O O O Hf O O O Hf O O Hf O O O Hf O O O O O O Hf O Hf O O O Hf O O Hf O O Hf O O O O Zr O O O O O O O O O Zr O O O Zr Nb Zr Nb O Zr O Zr", "tags": "1110100110100011111010010000001110010101011001001011010100111100100011102221121221221211112211121112121211212121221211222122212121112122121212211111111111111111111111111", "positions_angstrom": [[2.82, 5.66, 9.839], [4.295, 9.485, 14.176], [4.754, 0.46, 9.761], [3.048, 6.274, 8.35], [5.021, 1.609, 14.142], [3.704, 4.766, 5.884], [3.866, 1.414, 7.395], [3.578, 0.132, 10.811], [1.209, 9.518, 12.252], [5.513, 8.206, 5.27], [3.535, 5.476, 18.011], [8.765, 9.824, 6.202], [5.03, 0.634, 8.212], [2.208, 0.648, 5.446], [0.192, 9.808, 15.226], [4.128, 9.216, 11.52], [5.659, 7.272, 8.9], [9.495, 7.959, 11.785], [8.522, 1.5, 9.687], [8.962, 6.721, 6.394], [2.606, 4.351, 12.113], [8.94, 5.704, 7.673], [10.147, 10.12, 5.358], [0.443, 5.345, 16.286], [7.987, 1.631, 8.189], [7.657, 6.452, 5.423], [0.04, 3.918, 8.83], [5.44, 9.821, 7.32], [5.764, 9.775, 5.713], [8.961, 4.293, 8.47], [3.417, 1.316, 11.887], [7.813, 0.48, 12.507], [0.624, 1.398, 8.876], [3.611, 1.467, 5.794], [2.461, 5.691, 5.281], [5.74, 8.758, 11.406], [8.666, 0.412, 7.392], [8.72, 2.611, 10.824], [1.766, 6.825, 7.528], [0.998, 10.332, 8.995], [6.324, 6.992, 7.467], [8.209, 4.056, 10.03], [3.169, 4.254, 10.568], [6.371, 1.542, 8.262], [6.106, 6.777, 5.862], [9.28, 0.066, 11.984], [8.414, 3.063, 7.54], [5.112, 5.533, 5.458], [2.376, 10.251, 9.817], [1.471, 6.856, 5.919], [6.143, 8.496, 9.843], [-0.06, 9.498, 9.876], [4.819, 0.511, 5.118], [1.812, 5.688, 15.523], [8.879, 8.308, 6.798], [4.678, 3.75, 10.882], [3.632, 4.993, 7.505], [3.628, 3.132, 5.472], [3.467, 6.734, 13.686], [10.321, 2.729, 11.082], [-0.236, 9.355, 11.501], [5.865, 7.328, 12.213], [1.202, 9.896, 5.864], [1.726, 8.403, 5.385], [4.727, 0.281, 15.021], [1.096, 9.805, 7.469], [4.09, 7.516, 8.548], [7.354, 10.024, 5.386], [7.748, 2.116, 12.035], [2.286, 3.09, 9.884], [0.732, 2.76, 9.706], [10.402, 6.494, 5.652], [3.082, 8.995, 23.21], [8.339, 8.99, 23.222], [4.229, 0.242, 23.644], [1.828, 9.01, 19.509], [0.733, 3.737, 19.874], [-0.698, 1.99, 21.825], [8.35, -0.092, 19.406], [4.554, 5.494, 21.825], [4.225, 3.745, 23.639], [5.25, 8.982, 18.298], [3.078, 5.491, 23.209], [7.085, 1.99, 21.639], [4.755, 0.402, 17.957], [0.42, 0.242, 22.107], [3.184, 2.595, 17.691], [7.72, 6.311, 16.466], [3.567, 0.675, 16.146], [7.455, 5.47, 19.61], [-0.695, 8.992, 21.827], [7.08, 5.494, 21.638], [3.115, 0.249, 19.142], [5.976, 3.757, 19.982], [0.664, 0.345, 20.021], [0.415, 7.241, 22.103], [4.64, 3.841, 18.444], [2.112, 2.064, 19.499], [9.663, 6.197, 15.673], [1.789, 0.247, 23.583], [4.11, 2.906, 12.974], [9.482, 7.236, 23.637], [1.985, 5.651, 19.451], [4.224, 7.242, 23.64], [5.831, 2.132, 18.01], [1.079, 7.072, 13.145], [7.043, 0.242, 23.6], [7.76, 9.429, 15.483], [3.079, 1.991, 23.212], [5.892, 0.362, 19.898], [1.828, 5.488, 21.62], [7.404, 7.598, 14.658], [0.416, 3.74, 22.105], [1.834, 9.003, 21.622], [1.56, 8.938, 15.171], [4.56, 8.995, 21.83], [7.261, 1.941, 19.509], [0.266, 3.71, 16.244], [1.785, 3.743, 23.578], [8.337, 1.988, 23.222], [-0.7, 5.489, 21.822], [5.808, 7.112, 19.923], [7.039, 7.243, 23.595], [5.67, 3.743, 22.121], [9.482, 3.739, 23.64], [9.478, 10.188, 16.366], [1.832, 1.99, 21.621], [8.698, 1.966, 18.032], [1.786, 7.244, 23.572], [6.087, 5.572, 17.981], [7.148, 8.759, 19.423], [0.716, 9.23, 17.967], [8.334, 5.488, 23.221], [8.502, 3.68, 19.902], [7.039, 3.741, 23.595], [7.089, 9.0, 21.639], [-0.53, 0.262, 18.289], [9.486, 0.239, 23.642], [3.275, 3.759, 19.907], [5.674, 0.243, 22.124], [4.869, 7.24, 16.203], [4.559, 1.992, 21.831], [5.669, 7.243, 22.122], [0.849, 7.235, 20.05], [5.935, -0.122, 16.093], [9.605, 8.895, 14.389], [7.558, 8.219, 17.289], [9.426, 6.816, 13.39], [8.553, 5.081, 17.815], [0.067, 4.932, 13.466], [8.345, 7.23, 19.707], [2.718, 3.279, 14.446], [5.944, 5.942, 9.749], [6.505, 5.283, 15.37], [6.655, 10.012, 11.872], [7.643, 0.341, 14.084], [0.68, 5.5, 17.906], [2.54, 8.602, 13.483], [8.005, 5.66, 12.521], [3.126, 7.542, 19.053], [0.778, 1.852, 17.923], [5.479, 6.538, 14.243], [4.757, 7.094, 18.027], [-0.648, 3.6, 18.328], [1.815, 5.377, 13.624], [5.289, 4.709, 13.132], [6.427, 5.179, 11.482], [0.792, 0.842, 15.078], [1.898, 2.203, 15.979]]}, "run_times": ["melt and quench of 2 cells with the learned potential PET-MAD, 64 runs (169 atoms): 2,537 to 5,374 s each on 4 vCPUs (AMD EPYC, Intel Xeon).", "r²SCAN relaxation, 128 runs (169 atoms): 93 to 1,081 s each on 16 vCPUs (AMD EPYC, Intel Xeon).", "HSE06 single point, 4 runs (169 atoms): 486 to 819 s each on 16 vCPUs (AMD EPYC, Intel Xeon)."]}